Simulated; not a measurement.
{"formula": "LaPdGe2", "space_group": "Cmcm", "property": "orbital make-up of the electronic states", "method": {"name": "r²SCAN, with Löwdin's projections of the states", "program": "our DFT code", "known_error": "In our tests on 61 crystals, our DFT code and VASP agreed within 0.05 eV on a centre and 1 point on a share nine times in ten, but another choice of orbitals often changes a share by 10 to 60% of itself, and typically moves a centre by 0.1 eV, or by 0.3 for an early metal's d and 0.7 for a metal's p."}, "notes": ["Our DFT code projects the states on free atoms' orbitals, made orthogonal by Löwdin's method, and our own script averages over energy, so counts and shares are approximate.", "A shell's centre is the mean energy of the middle 80% of its filled states, over all its element's atoms, and its marks are the means around their 10% and 90% points. Its count includes its share of the bonds, so a formally empty shell has one too.", "Energies are from the Fermi level, and states are counted down to −12 eV, or −17 for La 5d, Ge 4s and Ge 4p. A shell may have gaps between its marks, so its centre is a mean and needn't be a level. Weight in a distant band can pull a mark far out, and the centre too.", "Densities of states are of both spins, and are converged to about 5%, except beside narrow peaks and in dips. Those at the Fermi level are averaged over about 0.1 eV, so beside a steep edge they take in its tail.", "The rest of the states lies in shells that aren't named, such as most elements' outer s, or in no orbital, as between the atoms. Most metals' empty p shells aren't projected on, so their neighbours' counts and shares take in part of that weight.", "The d shell of La is wide enough to take in part of the neighbours' states, so its weight in the filled states and at the Fermi level can be too high.", "The f shell of La is empty in the free atom, so its count is mixed in from other states, and its weight in the filled states and at the Fermi level depends much on the projection."], "caution": "The crystal's structure or ground state is in some doubt; see the notes after the results.", "structure": {"cell": {"a": 4.399, "b": 17.436, "c": 4.419}, "sites": [["La", "4c", 0, 0.1081, 0.25], ["Pd", "4c", 0, 0.3221, 0.25], ["Ge", "4c", 0, 0.4637, 0.25], ["Ge", "4c", 0, 0.7492, 0.25]], "relaxed_in": "r²SCAN", "starting_structure": "a calculated one from the Open Quantum Materials Database"}, "values": {"filled_shells": {"La 5d": {"electrons_per_atom": 2.1, "centre_eV": -2.44, "lower_mark_eV": -8.0, "upper_mark_eV": -0.4}, "La 4f": {"electrons_per_atom": 0.2, "centre_eV": -1.72, "lower_mark_eV": -5.5, "upper_mark_eV": -0.2}, "Pd 4d": {"electrons_per_atom": 9.2, "centre_eV": -3.82, "lower_mark_eV": -5.3, "upper_mark_eV": -2.1}, "Ge 4s": {"electrons_per_atom": 1.4, "centre_eV": -8.66, "lower_mark_eV": -10.5, "upper_mark_eV": -3.1}, "Ge 4p": {"electrons_per_atom": 2.7, "centre_eV": -2.97, "lower_mark_eV": -6.5, "upper_mark_eV": -0.7}}, "states_at_the_fermi_level_per_eV_per_atom": 0.33, "mean_states_per_eV_per_atom_in_ranges_from_the_fermi_level": {"−1.5 to 0 eV": 0.54, "−0.3 to 0 eV": 0.42, "0 to 0.3 eV": 0.35, "0 to 1.5 eV": 0.37}, "shares_at_the_fermi_level_percent": {"Ge 4p": 38, "La 5d": 29, "Pd 4d": 16, "Ge 4s": 6, "La 4f": 6, "the rest": 5}, "states_at_the_fermi_level_per_eV_per_atom_of_its_element": {"La 5d": 0.39, "La 4f": 0.076, "Pd 4d": 0.21, "Ge 4s": 0.041, "Ge 4p": 0.26}}, "ground_state": {"method": "r²SCAN", "program": "our DFT code", "energy_above_hull_meV_per_atom": 0, "magnetic_order": "none"}, "notes_on_the_results": {"notes": ["Within 1.5 eV of the Fermi level the density of states, per eV and atom and averaged over about 0.1 eV, is highest (0.62) at −1.20 eV. Within 1.5 eV of the Fermi level it is lowest (0.29) at +0.80 eV.", "The remaining notes are on the crystal's structure and ground state.", "Learned potentials relaxed some other structures of this formula and put them higher, and DFT didn't calculate them, so one may still be lower."]}, "run_times": {"this_property": ["Our DFT code, r²SCAN single point with density of states (8 atoms, 8×8×8 k-mesh, 3,840-point k-mesh for the density of states): 66 s on 16 vCPUs (Intel Xeon)."]}}